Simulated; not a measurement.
{"formula": "CuAg6Au5", "space_group": "Immm", "property": "optical response and colour of a metal", "method": {"name": "r²SCAN", "program": "dft", "known_error": "In our tests on 21 metals, its reflectance near 633 nm missed the measured one by 4 percentage points in the median, but by 19 to 28 in copper, TiN and AuAl₂, and in an earlier test by 38 in VN."}, "notes": ["The spectrum is that of independent particles, without local fields or spin–orbit coupling. The free electrons' damping isn't calculated, but taken as 0.1 eV. The transitions between bands are smeared by 0.1 eV, and their lifetimes, which would smooth peaks and dips, are left out.", "A reflectance is a flat surface's at normal incidence, and the colour is that of its mirror reflection in daylight. They and ε are means over polarisations. The film is free-standing and has that mean ε, and the sunlight is AM1.5G. The sphere is far smaller than the wavelength, and a value for a range is a mean over photon energy.", "r²SCAN puts the filled d bands of Ag and Au too high, so any transitions from them begin too low, in a true metal by some tenths of an eV.", "The lowest plasmon is taken as the first energy at which ε₁ rises through zero with an ε₂ under 2, or under 5 if that zero is sharp."], "values": {"unscreened_plasma_energy_of_free_electrons_eV": 8.1, "least_unscreened_plasma_energy_over_polarisations_eV": 7.96, "polarisation_of_plasmon_and_onset": "none, as they are those of the mean ε", "lowest_plasmon_eV": null, "interband_onset_eV": null, "reflectance_percent": {"450 nm": 43, "550 nm": 80, "633 nm": 93, "650 nm": 93}, "permittivity_at_633_nm": {"ε1": -14, "ε2": 2.3}, "interband_ε2": {"0.5 eV": 33, "0.75 eV": 13, "1 eV": 11, "1.25 eV": 6.2, "1.5 eV": 3.0, "2 eV": 1.5, "3 eV": 6.6, "5 eV": 4.5}, "plasmonic_quality_−ε1/ε2_at_633_nm": 6.3, "colour_CIELAB": {"L*": 92, "a*": 0, "b*": 30, "C*": 30}, "sunlight_absorbed_by_an_opaque_piece_percent": 17, "daylight_through_a_10_nm_film_percent": 59, "width_of_hyperbolic_range_eV": 0.0, "absorption_of_a_small_sphere_in_water_um2_per_um3": {"400 to 700 nm": 36, "700 to 1350 nm": 0.83}, "mean_interband_ε2_from_800_to_2500_nm": 11}, "structure": {"cell": {"a": 4.041, "b": 8.254, "c": 12.181}, "sites": [["Cu", "2a", 0, 0, 0], ["Ag", "4h", 0, 0.2531, 0.5], ["Ag", "8l", 0, 0.2471, 0.165], ["Au", "2d", 0.5, 0, 0.5], ["Au", "4i", 0, 0, 0.3315], ["Au", "4j", 0.5, 0, 0.1587]], "relaxed_in": "r²SCAN", "starting_structure": "a calculated one from the Alexandria database"}, "ground_state": {"method": "r²SCAN", "program": "dft", "energy_above_hull_meV_per_atom": 25, "magnetic_order": "none"}, "notes_on_the_results": {"notes": ["The free electrons' plasma energy is 8.10 eV (8.0 along a, 8.0 along b and 8.4 along c). The mean ε₁ first rises through zero at 6.34 eV, but with an ε₂ of 3.1 that is too damped to count as a plasmon. With such a loss a zero counts only if its width is under a fifth of its energy, and this one's width is more than that energy. The mean ε has no plasmon up to 23 eV.", "Up to 8 eV, the mean ε₂ of the transitions between bands has a local peak of 6.6 at 3.1 eV. It is already over 1 at 0.3 eV, the lowest energy that is looked at, so no onset is given.", "At 633 nm, depending on the polarisation, it reflects 94% along a, 90% along b and 94% along c, a contrast of 4 points.", "Between 0.5 and 5 eV, a small sphere of it in water absorbs with its most prominent peak at 2.56 eV, where its cross-section for each volume is 68 μm² per μm³ and ε is −3.9 + 3.8i for the polarisation that absorbs most. By 5 eV that cross-section has risen further, to 90. The sphere's plasmon needs ε₁ near −3.5 and a small ε₂."]}, "run_times": {"this_property": ["r²SCAN single point with independent-particle optics (12 atoms, 288 k-points, 72-point k-mesh for the optics, 178 bands, k·p interpolation between the k-points): 2.7 min on 4 vCPUs (AMD EPYC)."]}}